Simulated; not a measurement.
{"formula": "Pd4Cu3Sb", "space_group": "Pmma", "property": "plasma frequency and Fermi velocity", "method": {"name": "r²SCAN", "program": "The DFT code and BoltzTraP2 26.3.1", "known_error": "In our tests on 28 metals, its plasma frequencies missed the measured ones by 13% in the median and were mostly too high, most of all in the magnets Fe and FeSn, at 1.7 and 2.6 times the measured."}, "notes": ["BoltzTraP2 interpolated the bands from 7392 irreducible k-points. The sums over the Fermi surface are at 300 K, without spin–orbit coupling. The plasma frequency is Drude's, unscreened. All electrons are taken to have one mean free path λ, which isn't calculated. Correlations that make electrons heavier are left out."], "values": {"plasma_frequency_eV": 4.47, "rms_fermi_velocity_1e5_m_per_s": 5.84, "resistivity_times_mean_free_path_1e-16_ohm_m2": 15.3, "lowest_plasma_frequency_eV": 4.17, "highest_plasma_frequency_eV": 4.88, "resistivity_times_mean_free_path_along_best_axis_1e-16_ohm_m2": 12.5, "resistivity_times_mean_free_path_along_worst_axis_1e-16_ohm_m2": 17.1}, "structure": {"cell": {"a": 8.936, "b": 5.654, "c": 4.546}, "sites": [["Pd", "4g", 0, 0.2438, 0], ["Pd", "4k", 0.25, 0.2458, 0.4037], ["Cu", "2c", 0, 0, 0.5], ["Cu", "2e", 0.25, 0, 0.9008], ["Cu", "2f", 0.25, 0.5, 0.9117], ["Sb", "2d", 0, 0.5, 0.5]], "relaxed_in": "r²SCAN", "starting_structure": "a calculated one from the Alexandria database"}, "ground_state": {"method": "r²SCAN", "program": "dft", "energy_above_hull_meV_per_atom": 23, "magnetic_order": "none"}, "notes_on_the_results": {"notes": ["The plasma frequency is 4.88 eV along c, 4.34 along b and 4.17 along a, with a root mean square of 4.47. On their own k-mesh, these sums have 0.32 states per eV and atom at the Fermi level.", "The resistivity times λ is 12.5 × 10⁻¹⁶ Ω m² along c, 17.1 along a and 17.1 along b, with a harmonic mean of 15.3."]}, "run_times": {"this_property": ["r²SCAN single point with band energies, 28 runs (16 atoms, 180 k-points): from 21 s (bands at 69 k-points) to 98 s (bands at 569 k-points) on 16 vCPUs, summing to 16 min.", "BoltzTraP2, band interpolation and Boltzmann transport, 5 runs (16 atoms, 8 bands): from 5 s (69 irreducible k-points) to 47 s (2,700 irreducible k-points) on 4 vCPUs, summing to 76 s.", "BoltzTraP2, band interpolation and Boltzmann transport (16 atoms, 8 bands, 7,392 irreducible k-points): 3.1 min on 32 vCPUs (AMD EPYC).", "Together these used 6.0 vCPU-hours."]}}